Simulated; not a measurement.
{"formula": "BiTaO4", "space_group": "Pnna", "property": "point defect", "of": {"defect": "N on O's site", "site": ["O", "8e", 0.0849, 0.0977, 0.9123]}, "method": {"name": "r²SCAN supercell at one k-point, searched from several starting structures in PBEsol, corrected for its size, and set against HSE06's band edges", "program": "VASP 6.6.1, with our DFT code for the band edges and the permittivity, and pydefect 0.10.1 for the correction", "known_error": "Twenty-four acceptors' levels were 0.26 eV from measured ones on average, and mostly too deep; formation energies were 0.5 eV off for Schottky and Frenkel pairs, nearly all in halides, and a like calculation of neutral oxygen vacancies was 0.8 eV off."}, "notes": ["Only the nearest neighbours are listed, so longer bonds may be left out. In such a compound of Bi and Ta, HSE06's gap may be too wide as well as too narrow, and the levels' depths err with it. The edges' error also passes into the formation energies of charged states, and of those with a shallow or localised carrier.", "The remaining notes are on the crystal's structure and ground state.", "With spin–orbit coupling a gap in r²SCAN is usually too narrow, so it needn't be nearer the real one than the gap without."], "caution": "Some of these results are doubtful; see the notes after them.", "values": {"host_band_gap_eV": 4.45, "stable_charges": [3, -1], "further_charges_may_be_stable": true, "transition_levels": [{"charges": "+3/-1", "above_valence_band_eV": 1.64, "below_conduction_band_eV": 2.81}], "formation_energy_with_fermi_level_at_valence_band_top_eV": {"+3": -1.68, "+2": 0.06, "+1": 1.67, "0": 3.34, "-1": 4.89}, "formation_energy_with_fermi_level_in_mid_gap_eV": 2.67, "growth_for_these_energies": {"favours_the_defect": "most", "chemical_potentials_from_elements_at_0_K_eV": {"N": -1.03, "O": -2.47}, "in_equilibrium_with": ["elemental Bi", "N₂ gas at 1000 K and 1 bar", "solid BiTa₇O₁₉ from the Materials Project"]}, "capture_of_a_carrier": {"charge_before": 0, "captures": "electron", "zero_phonon_line_eV": 2.9, "relaxation_energy_eV": 1.19, "mean_phonon_energy_meV": 46, "huang_rhys_factor": 25.8, "classical_barrier_to_nonradiative_capture_eV": 0.61, "emission_peak_if_radiative_eV": 1.7, "emission_width_at_300_K_eV": 0.66}}, "structure": {"cell": {"a": 5.66, "b": 11.801, "c": 4.985}, "sites": [["Bi", "4c", 0.25, 0, 0.2209], ["Ta", "4d", 0.6361, 0.25, 0.25], ["O", "8e", 0.0849, 0.0977, 0.9123], ["O", "8e", 0.1435, 0.6959, 0.0058]], "relaxed_in": "r²SCAN", "starting_structure": "a measured one from the Crystallography Open Database"}, "ground_state": {"method": "r²SCAN", "program": "our DFT code", "energy_above_hull_meV_per_atom": 0, "magnetic_order": "none"}, "notes_on_the_results": {"notes": ["Charges from +3 to −1 were calculated, in a supercell of 96 atoms whose images lie 11.3 Å apart. There, at one mean-value k-point, away from Γ, VASP relaxed 18 defect structures with PBEsol, and then, with r²SCAN, the best at each charge that the defect held. A relaxation stops, often at its first step in the second functional, once it is predicted to gain under 4 meV more in the first or 8 meV in the second, and that gain is counted. One that runs out of steps may have up to 50 meV left. The size correction (after Kumagai and Oba) uses a static permittivity of 30 to 112 by axis. Of two sites it is on the one that is lowest at a charge of −1, by 0.36 eV in PBEsol. Its other charges were started only there, and on another site its levels may differ.", "Aligned by the mean electrostatic potential, HSE06's valence-band top lies 0.67 eV below r²SCAN's, and its conduction-band bottom 0.28 eV above r²SCAN's, whose gap is 3.50 eV with the supercell's settings. These values leave out spin–orbit coupling, which narrows the ground state's gap by 0.27 eV. Unless it is said below, a deep level stays put while those edges move, so its depth changes by that edge's shift.", "The level (+3/−1) takes more than one electron at once, but there the charge +2 lies 0.09 eV higher, +1 lies 0.06 eV higher and 0 lies 0.09 eV higher, so near that a negative U isn't shown.", "At a charge of −1, it has 1 Ta at 1.95 Å and 2 Bi at 2.11 to 2.20 Å, where O had 1 Ta at 1.99 Å and 2 Bi at 2.14 to 2.32 Å. At a charge of +3, it has 2 O at 1.38 to 1.50 Å, 1 Ta at 2.12 Å and 1 Bi at 2.47 Å, where O had 1 Ta at 1.99 Å and 2 Bi at 2.14 to 2.32 Å (of which 1 Bi is now 4.14 Å away), and lies 1.4 Å off the site, and one Ta atom has moved 0.7 Å away from the defect's site.", "At a charge of +1 it or the atoms near it can rearrange, but the best such structure that was found misses being stable by 0.06 eV where it comes nearest: it has 1 O at 1.46 Å, 1 Ta at 2.07 Å and 2 Bi at 2.30 to 2.35 Å, where O had 1 Ta at 1.99 Å and 2 Bi at 2.14 to 2.32 Å, and lies 0.5 Å off the site, and one O atom has moved 0.9 Å towards the defect's site.", "At a charge of 0 the defect can capture an electron from the conduction-band bottom, which frees 2.90 eV. The atoms then move, by 3.9 amu^½ Å in mass-weighted distance, and give 1.19 eV to phonons, so the emission peaks at 1.70 eV. Of that relaxation, 0.31 eV is the correction for the cell's size, mostly for the ions' polarisation beyond it. The motion and its forces are only those within the cell. By the forces that set off that motion, the phonons' mean energy is 46 meV, and so the Huang–Rhys factor is 26. That makes the band 0.55 eV wide at half its height in the cold, and 0.66 eV at 300 K. The two states' parabolas cross 0.61 eV up, which is the classical barrier to capture without light. Any error in HSE06's gap passes into these energies. This capture is at the level (0/−1), 1.55 eV above the valence-band top and 2.90 eV below the conduction-band bottom. That isn't among the levels above, since the state at a charge of 0 misses being stable by 0.09 eV where it comes nearest. In that state, with one unpaired electron and 70% of the atoms' spin on one N, it has 1 Ta at 2.09 Å and 2 Bi at 2.20 to 2.31 Å, where O had 1 Ta at 1.99 Å and 2 Bi at 2.14 to 2.32 Å. Stiff modes rule the phonons' mean energy, so the Huang–Rhys factor is a lower bound. The electron is taken from its band's edge, though by this method it first traps itself in this crystal, by 0.37 eV, which would lower the zero-phonon line by as much. In our tests in GaN, this method's emission peaks were 0.15 to 0.9 eV too low.", "N₂ and O₂ are taken as no richer than at 1000 K and 1 bar, and all else is at 0 K. With the Fermi level less than 0.56 eV above the valence-band top its energy is below zero, so it would form until it had pushed the Fermi level back.", "The remaining notes are on the crystal's structure and ground state.", "Without spin–orbit coupling, a wide gap in r²SCAN of an oxide of Bi is typically within about 10% of the measured edge of absorption."]}, "run_times": {"this_property": ["Our DFT code, r²SCAN single point (24 atoms, 24 k-points): 12 s on 4 vCPUs (AMD EPYC).", "Our DFT code, HSE06 single point with band energies (24 atoms, 18 k-points, bands at 3 k-points): 68 s on 16 vCPUs (AMD EPYC).", "Our DFT code, r²SCAN single point with band energies (24 atoms, 64 k-points, bands at 4 k-points): 22 s on 4 vCPUs (AMD EPYC).", "Our DFT code, r²SCAN DFPT Γ-point phonons, permittivity and Born charges with their ground state (24 atoms, 24 k-points, further k-points of its own for the field's response): 68 s on 16 vCPUs (AMD EPYC).", "Our DFT code, r²SCAN DFPT Γ-point phonons with their ground state (24 atoms, 120 k-points): 2.3 min on 16 vCPUs (AMD EPYC).", "pydefect, finite-size charge corrections, 21 runs: 2 to 5 s each on 4 vCPUs, summing to 53 s.", "Its runs, timed or not, include those on the perfect crystal, and any on an element, but not those behind its hull of competing phases."]}}